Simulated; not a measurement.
{"material": "amorphous SiO₂/largely crystalline HfO₂ with an oxide layer of Pr, at 3.6×10¹⁴ cations/cm²", "family": "thinner and thicker dipole layers between amorphous silica and largely crystalline hafnia", "design": {"dopant": "Pr", "codopant": null, "share": 50, "cations": 4}, "added_cations_1e14_per_cm2": {"Pr": 3.63}, "method": "Learned potentials made this structure. NEP89 quenched the two films, and PET-MAD relaxed them, and then, with every mass set to 25 u, melted the middle of the stack at 5000 K, held it at 3200 K for 4.5 ps, cooled it to 1400 K in 9 ps and then to 100 K, and relaxed it. r²SCAN in our DFT code at 500 eV (PAW, Γ point, dipole correction) then relaxed it for up to 12 steps, towards 0.12 eV/Å. Atoms tagged 0 stayed where the potentials put them, and those tagged 2 moved as one body. The undoped stacks' and crystalline oxides' values were calculated beforehand in our DFT code, with the same PAW files. A threshold shift is the vacuum step of a blank, which is the same stack with a layer of HfO₂, less this stack's. The learned potential is poor for open 4f shells, so it melted La in place of Pr, and only the DFT relaxation tells the two apart. There Pr is trivalent, with its 4f electrons held in the core, so their levels are left out of the gap. The blank's layer has as many cations as this one. What HSE06 adds to the blank is taken from a blank with eight. No cell was tested for whether bonds still join the silica to the hafnia.", "check_against_measurements": "At this dose the method failed its check. With La, Al and Y, mean shifts from the blank were 0.165 V off, where predicting no shift gives 0.166, though the three came out in the measured order. From the stack with no layer, which wasn't the check's zero, they were 0.05 V off. The measured values were interpolated or scaled from other doses, and the other elements and quantities are unchecked at this one. No measured shift was compared for Pr.", "limits": "There is no silicon channel, gate metal or fixed charge, and the layer was put at the interface by hand. The potentials have no explicit long-range electrostatics. PET-MAD's energies favour large dipoles more than r²SCAN's do, so it probably exaggerates differences between layers. The slab's free faces can set its gap. The melt's height is fixed by an assumed volume for each oxide, which the added thickness mostly repeats.", "note": "This is one small glass. Its step scatters from glass to glass by 0.6 to 1.2 V, depending on the layer, so only the mean of many is a prediction. A state's shares are as our DFT code divides it among the atoms, and another division would give other shares.", "caution": "Some of these results are doubtful; see the notes after them.", "zero_of_the_shifts": "The blank only adds HfO₂ to HfO₂, which should shift nothing, yet its vacuum step lies 0.21 ± 0.05 V from that of the stack with no layer, for an unknown cause. So the zero of these shifts is unsure by about that much, and those from the blank were mostly more negative than the measured ones.", "threshold_shift_of_all_cells_V": {"mean": -0.309, "standard_error": 0.072, "cells": 127, "mean_from_the_stack_with_no_layer": -0.095}, "r2SCAN": {"vacuum_step_hafnia_less_silica_eV": 0.168, "slab_gap_eV": 3.751, "highest_filled_state_shares": {"O": 0.93, "Si": 0.0, "Hf": 0.04, "Pr": 0.02}, "lowest_empty_state_shares": {"O": 0.63, "Si": 0.19, "Hf": 0.01, "Pr": 0.16}, "threshold_shift_V": -1.34, "largest_force_left_eV_per_angstrom": 0.073, "dopants": {"Pr": {"effective_coordination_number": 3.98, "oxygen_bond_angstrom": 2.314, "share_of_its_oxygens_on_Si": 0.36, "share_of_its_oxygens_on_Hf": 0.64}}, "Si_O_Si_bridges": 46, "oxygens_on_one_Si": 4, "O_O_bonds": 0}, "structure_from_the_learned_potentials": {"cell_angstrom": [10.5, 10.5, 28.0], "elements": "O Si O Si O O O Si O O Si Si O O Si Si O Si O Si O O O O O O Si O O Si Si O Si O O O O O O O O O Si O Si Si Si Si O O O O O O O O Si Si O O O O Si Si O O Si O O O O Si O O Hf O Hf O O O O O O O Hf Hf O Hf O O O O O O O O O O O Hf O Hf O O O Hf Hf O Hf O Hf O O O O Hf O O O O O Hf Hf Hf O Hf O Hf O O O O O Hf Hf O Hf Hf Hf O Hf O Hf O Pr Pr O O Pr O Pr O O O", "tags": "1001101011100111000101100011100111001000000110010111100010001011001111101211211111111112221221112222222121112221222121212221111122212112222111221111111111", "positions_angstrom": [[6.461, 0.862, 13.069], [8.084, 5.656, 6.541], [2.458, 1.23, 7.738], [0.783, 1.437, 11.733], [3.984, 6.144, 9.896], [4.621, 7.228, 5.446], [2.539, 3.123, 9.776], [8.967, 0.831, 7.126], [5.181, 3.481, 15.358], [5.943, 7.733, 10.115], [3.01, 3.374, 11.303], [7.81, 8.662, 6.743], [7.625, 8.585, 8.376], [8.232, 6.627, 10.526], [3.057, 6.363, 11.196], [6.557, 9.116, 9.496], [8.011, 5.58, 8.17], [2.859, 3.557, 5.708], [8.404, 7.239, 6.214], [6.638, 6.396, 10.728], [5.014, 1.647, 7.184], [5.849, 8.845, 12.885], [9.944, 2.364, 11.772], [6.356, 9.006, 6.111], [0.539, 3.223, 7.906], [4.599, 8.04, 7.91], [6.074, 3.422, 10.718], [9.393, 4.394, 10.23], [6.237, 6.322, 12.308], [5.016, 5.669, 5.86], [3.93, 6.607, 8.336], [7.064, 9.936, 10.796], [1.229, 7.393, 9.15], [2.608, 4.897, 11.787], [9.648, 1.973, 6.177], [4.716, 5.544, 7.438], [1.09, 0.819, 10.278], [10.43, 6.488, 8.894], [6.643, 5.344, 5.776], [5.637, 10.237, 8.699], [2.336, 6.854, 8.094], [2.965, 3.714, 7.32], [6.07, 1.26, 8.331], [6.226, 4.936, 10.132], [5.231, 7.381, 13.146], [10.417, 3.417, 6.387], [4.815, 8.59, 6.38], [9.939, 9.406, 12.439], [9.85, 0.458, 8.42], [9.782, 9.565, 10.805], [8.438, 9.669, 13.023], [2.086, 2.334, 12.192], [1.74, 7.139, 10.684], [3.967, 4.629, 5.113], [7.546, 1.38, 7.684], [0.984, 8.976, 8.985], [6.938, 9.993, 12.435], [3.644, 0.997, 6.595], [3.87, 9.921, 6.165], [9.304, 4.615, 6.156], [4.628, 3.265, 11.505], [1.226, 3.705, 5.405], [9.062, 5.768, 9.416], [9.012, 3.733, 11.682], [8.76, 9.914, 6.338], [3.258, 1.998, 5.349], [0.131, 10.19, 9.585], [5.257, 6.816, 14.614], [6.036, 2.308, 9.56], [7.399, 3.301, 11.679], [0.038, 8.041, 12.949], [2.073, 2.758, 8.272], [4.93, 2.481, 19.219], [3.205, 9.08, 21.065], [8.414, 3.689, 17.53], [1.182, 4.103, 15.3], [1.453, 7.966, 21.35], [1.339, 7.696, 19.146], [1.683, 10.445, 18.421], [4.955, 5.2, 18.922], [6.91, 10.227, 17.06], [3.248, 7.95, 17.413], [4.863, 10.454, 18.65], [1.484, 5.202, 18.912], [3.214, 1.216, 18.782], [3.234, 6.388, 18.725], [5.032, 7.708, 19.224], [10.204, 0.053, 22.453], [8.452, 4.151, 22.879], [4.951, 4.15, 22.887], [1.432, 2.434, 19.178], [8.455, 1.345, 22.828], [1.455, 9.405, 22.877], [6.72, 4.953, 17.076], [0.42, 0.261, 12.815], [8.359, 5.157, 19.029], [10.203, 9.081, 21.064], [8.452, 9.403, 22.879], [4.953, 6.594, 22.83], [3.205, 5.3, 22.455], [10.2, 1.304, 20.868], [3.205, 0.05, 22.456], [1.45, 6.595, 22.822], [8.508, 2.401, 19.143], [1.449, 1.346, 22.826], [10.291, 1.022, 18.635], [10.152, 6.21, 18.789], [3.207, 2.429, 17.196], [6.703, 0.051, 22.455], [3.206, 3.831, 21.064], [8.452, 2.715, 21.353], [9.99, 7.534, 17.256], [6.699, 3.832, 21.066], [3.205, 1.304, 20.873], [4.954, 9.402, 22.882], [1.501, 3.837, 17.356], [6.698, 6.554, 20.873], [3.221, 5.02, 17.121], [6.701, 9.082, 21.063], [8.498, 10.406, 19.058], [10.203, 6.553, 20.869], [8.452, 7.966, 21.353], [6.702, 5.3, 22.457], [1.233, 8.697, 17.3], [6.615, 2.366, 17.325], [8.448, 8.945, 17.66], [8.411, 7.697, 19.264], [5.059, 8.922, 17.303], [1.456, 4.153, 22.879], [3.204, 6.554, 20.872], [4.957, 1.345, 22.832], [6.765, 7.695, 17.206], [8.454, 6.592, 22.823], [4.889, 3.763, 17.416], [6.667, 6.324, 18.743], [10.204, 3.829, 21.064], [4.953, 7.964, 21.354], [1.455, 2.715, 21.352], [10.204, 5.301, 22.452], [10.287, 2.311, 17.093], [6.723, 1.017, 18.765], [4.452, 10.026, 15.827], [4.952, 2.714, 21.356], [6.702, 1.306, 20.872], [5.796, 1.168, 15.231], [6.707, 4.925, 14.638], [10.101, 10.058, 17.103], [9.337, 4.5, 13.049], [10.185, 2.645, 14.645], [8.296, 3.395, 15.467], [1.074, 6.442, 14.201], [3.735, 7.186, 12.417], [10.119, 4.813, 17.287], [1.466, 8.012, 15.469]]}, "structure_after_r2SCAN": {"cell_angstrom": [10.5, 10.5, 28.0], "elements": "O Si O Si O O O Si O O Si Si O O Si Si O Si O Si O O O O O O Si O O Si Si O Si O O O O O O O O O Si O Si Si Si Si O O O O O O O O Si Si O O O O Si Si O O Si O O O O Si O O Hf O Hf O O O O O O O Hf Hf O Hf O O O O O O O O O O O Hf O Hf O O O Hf Hf O Hf O Hf O O O O Hf O O O O O Hf Hf Hf O Hf O Hf O O O O O Hf Hf O Hf Hf Hf O Hf O Hf O Pr Pr O O Pr O Pr O O O", "tags": "1001101011100111000101100011100111001000000110010111100010001011001111101211211111111112221221112222222121112221222121212221111122212112222111221111111111", "positions_angstrom": [[6.452, 0.933, 12.993], [8.084, 5.656, 6.541], [2.458, 1.23, 7.738], [0.799, 1.424, 11.725], [3.98, 6.127, 9.883], [4.621, 7.228, 5.446], [2.534, 3.153, 9.769], [8.967, 0.831, 7.126], [4.769, 3.356, 15.111], [5.951, 7.737, 10.11], [3.002, 3.396, 11.304], [7.81, 8.662, 6.743], [7.625, 8.585, 8.376], [8.237, 6.614, 10.537], [3.063, 6.389, 11.187], [6.562, 9.122, 9.499], [8.011, 5.58, 8.17], [2.859, 3.557, 5.708], [8.404, 7.239, 6.214], [6.638, 6.406, 10.742], [5.014, 1.647, 7.184], [5.878, 8.895, 12.876], [9.944, 2.347, 11.74], [6.356, 9.006, 6.111], [0.539, 3.223, 7.906], [4.599, 8.04, 7.91], [6.074, 3.432, 10.697], [9.399, 4.369, 10.161], [6.217, 6.352, 12.316], [5.016, 5.669, 5.86], [3.93, 6.607, 8.336], [7.073, 9.963, 10.775], [1.227, 7.393, 9.15], [2.612, 4.923, 11.801], [9.648, 1.973, 6.177], [4.716, 5.544, 7.438], [1.11, 0.819, 10.263], [10.43, 6.488, 8.894], [6.643, 5.344, 5.776], [5.637, 10.237, 8.699], [2.336, 6.854, 8.094], [2.965, 3.714, 7.32], [6.07, 1.26, 8.331], [6.226, 4.951, 10.133], [5.205, 7.455, 13.127], [10.417, 3.417, 6.387], [4.815, 8.59, 6.38], [9.905, 9.388, 12.387], [9.85, 0.458, 8.42], [9.736, 9.61, 10.762], [8.44, 9.746, 13.014], [2.098, 2.328, 12.164], [1.733, 7.128, 10.672], [3.967, 4.629, 5.113], [7.546, 1.38, 7.684], [0.984, 8.976, 8.985], [6.946, 10.052, 12.411], [3.644, 0.997, 6.595], [3.87, 9.921, 6.165], [9.304, 4.615, 6.156], [4.626, 3.292, 11.488], [1.226, 3.705, 5.405], [9.061, 5.774, 9.412], [9.022, 3.724, 11.613], [8.76, 9.914, 6.338], [3.258, 1.998, 5.349], [0.138, 10.198, 9.578], [5.144, 6.888, 14.588], [6.017, 2.32, 9.543], [7.414, 3.298, 11.634], [-0.105, 7.952, 12.765], [2.073, 2.758, 8.272], [4.588, 2.321, 18.952], [2.85, 8.924, 20.791], [8.065, 3.56, 17.283], [0.902, 3.901, 15.076], [1.098, 7.809, 21.076], [0.976, 7.549, 18.864], [1.333, 10.305, 18.135], [4.607, 5.054, 18.68], [6.567, 10.12, 16.754], [2.906, 7.834, 17.18], [4.51, 10.308, 18.323], [1.127, 5.062, 18.666], [2.867, 1.041, 18.522], [2.885, 6.258, 18.466], [4.686, 7.559, 18.946], [9.849, -0.104, 22.179], [8.097, 3.994, 22.605], [4.596, 3.993, 22.613], [1.072, 2.282, 18.903], [8.1, 1.188, 22.554], [1.101, 9.248, 22.603], [6.359, 4.822, 16.83], [0.408, 0.239, 12.789], [8.007, 5.008, 18.759], [9.848, 8.924, 20.79], [8.097, 9.246, 22.605], [4.598, 6.437, 22.556], [2.85, 5.144, 22.181], [9.845, 1.147, 20.594], [2.85, -0.107, 22.182], [1.095, 6.438, 22.548], [8.15, 2.249, 18.864], [1.094, 1.189, 22.552], [9.94, 0.858, 18.376], [9.797, 6.075, 18.519], [2.868, 2.279, 16.955], [6.349, -0.106, 22.181], [2.851, 3.674, 20.79], [8.097, 2.558, 21.079], [9.613, 7.392, 16.977], [6.344, 3.675, 20.792], [2.85, 1.147, 20.599], [4.599, 9.245, 22.608], [1.168, 3.685, 17.148], [6.343, 6.398, 20.599], [2.87, 4.881, 16.888], [6.346, 8.926, 20.789], [8.136, 10.256, 18.791], [9.848, 6.396, 20.595], [8.097, 7.809, 21.079], [6.347, 5.143, 22.183], [0.874, 8.538, 17.018], [6.258, 2.238, 17.056], [8.095, 8.808, 17.386], [8.069, 7.55, 18.994], [4.706, 8.759, 16.964], [1.101, 3.996, 22.605], [2.85, 6.397, 20.598], [4.602, 1.188, 22.558], [6.44, 7.57, 16.961], [8.1, 6.435, 22.549], [4.525, 3.622, 17.202], [6.314, 6.2, 18.49], [9.849, 3.672, 20.79], [4.598, 7.807, 21.08], [1.1, 2.558, 21.078], [9.849, 5.144, 22.178], [9.923, 2.16, 16.835], [6.368, 0.869, 18.494], [4.089, 9.865, 15.504], [4.597, 2.557, 21.082], [6.347, 1.149, 20.598], [5.438, 1.067, 15.055], [6.322, 4.788, 14.487], [9.751, 9.924, 16.825], [9.365, 4.533, 12.941], [9.854, 2.44, 14.497], [7.942, 3.284, 15.199], [0.656, 6.117, 14.002], [3.772, 7.282, 12.311], [9.778, 4.672, 17.014], [1.152, 7.743, 15.271]]}, "notes_on_the_results": {"known_limit": "Where our DFT code holds a lanthanide's 4f shell in the core, it uses pslibrary's PAW files with an added f projector. That projector was set by agreement with VASP, so a repeat in VASP isn't wholly independent. "}, "run_times": ["melt and quench of 2 cells with the learned potential PET-MAD, 64 runs (154 atoms): 2,975 to 7,373 s each on 4 vCPUs (AMD EPYC, Intel Xeon).", "r²SCAN relaxation in our DFT code, 128 runs (154 atoms): 126 to 710 s each on 16 vCPUs (AMD EPYC, Intel Xeon).", "HSE06 single point in our DFT code, 4 runs (154 atoms): 412 to 942 s each on 16 vCPUs (AMD EPYC, Intel Xeon)."]}